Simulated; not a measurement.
{"formula": "Y2ScRu2", "space_group": "Immm", "property": "orbital make-up of the electronic states", "method": {"name": "r²SCAN, with Löwdin's projections of the states", "program": "our DFT code", "known_error": "In our tests on 61 crystals, our DFT code and VASP agreed within 0.05 eV on a centre and 1 point on a share nine times in ten, but another choice of orbitals often changes a share by 10 to 60% of itself, and typically moves a centre by 0.1 eV, or by 0.3 for an early metal's d and 0.7 for a metal's p."}, "notes": ["Our DFT code projects the states on free atoms' orbitals, made orthogonal by Löwdin's method, and our own script averages over energy, so counts and shares are approximate.", "A shell's centre is the mean energy of the middle 80% of its filled states, over all its element's atoms, and its marks are the means around their 10% and 90% points. Its count includes its share of the bonds, so a formally empty shell has one too.", "Energies are from the Fermi level, and states are counted down to −12 eV, or −17 for Y 4d and Sc 3d. A shell may have gaps between its marks, so its centre is a mean and needn't be a level. Weight in a distant band can pull a mark far out, and the centre too.", "Densities of states are of both spins, and are converged to about 5%, except beside narrow peaks and in dips. Those at the Fermi level are averaged over about 0.1 eV, so beside a steep edge they take in its tail.", "The rest of the states lies in shells that aren't named, such as most elements' outer s, or in no orbital, as between the atoms. Most metals' empty p shells aren't projected on, so their neighbours' counts and shares take in part of that weight.", "The d shells of Y and Sc are wide enough to take in part of the neighbours' states, so their weight in the filled states and at the Fermi level can be too high."], "structure": {"cell": {"a": 4.12, "b": 5.966, "c": 8.741}, "sites": [["Y", "4i", 0, 0, 0.2999], ["Sc", "2b", 0, 0.5, 0.5], ["Ru", "4g", 0, 0.2765, 0]], "relaxed_in": "r²SCAN", "starting_structure": "a calculated one from the Alexandria database"}, "values": {"filled_shells": {"Y 4d": {"electrons_per_atom": 1.9, "centre_eV": -1.84, "lower_mark_eV": -3.0, "upper_mark_eV": -0.4}, "Sc 3d": {"electrons_per_atom": 1.7, "centre_eV": -1.67, "lower_mark_eV": -2.9, "upper_mark_eV": -0.4}, "Ru 4d": {"electrons_per_atom": 7.6, "centre_eV": -1.76, "lower_mark_eV": -2.9, "upper_mark_eV": -0.5}}, "states_at_the_fermi_level_per_eV_per_atom": 0.67, "mean_states_per_eV_per_atom_in_ranges_from_the_fermi_level": {"−1.5 to 0 eV": 1.21, "−0.3 to 0 eV": 0.91, "0 to 0.3 eV": 0.49, "0 to 1.5 eV": 0.81}, "shares_at_the_fermi_level_percent": {"Ru 4d": 41, "Y 4d": 29, "Sc 3d": 12, "the rest": 18}, "states_at_the_fermi_level_per_eV_per_atom_of_its_element": {"Y 4d": 0.48, "Sc 3d": 0.39, "Ru 4d": 0.69}}, "ground_state": {"method": "r²SCAN", "program": "our DFT code", "energy_above_hull_meV_per_atom": 45, "magnetic_order": "none"}, "notes_on_the_results": {"notes": ["Within 1.5 eV of the Fermi level the density of states, per eV and atom and averaged over about 0.1 eV, is highest (1.62) at −1.35 eV. Within 1.5 eV of the Fermi level it is lowest (0.45) at +0.25 eV."]}, "run_times": {"this_property": ["Our DFT code, r²SCAN single point with density of states (5 atoms, 11×11×11 k-mesh, 19×19×19 k-mesh for the density of states): 28 s on 16 vCPUs (AMD EPYC)."]}}